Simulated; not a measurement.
{"formula": "KMnW2O8", "space_group": "C2/m", "property": "relaxed structure and formation energy", "method": {"name": "r²SCAN+U (U = 1.7 eV on Mn and 3 eV on W)", "program": "dft", "known_error": "On oxides and halides with a U in our tests, it missed measured formation enthalpies by 0.03 eV per atom and volumes by 1% on average. Its competing phases and elements may have used any of our builds. Put on one zero, their energies agreed within 0.13 meV per atom in nine of ten, but about one magnetic run in fifty ended in another state."}, "notes": ["The values with spin–orbit coupling rest on a further run, with no atom moved and the spins started along c. All the others leave it out.", "The hull is built from a list of measured and predicted phases of these elements, in the same method. Most of those were relaxed by a learned potential and then loosely by DFT, which in a few left the potential's cell as it was.", "The energies of the metals with a U, and of O₂, F₂ and Cl₂, each have a shift that is fitted to measured formation enthalpies.", "A label such as O1 counts that element's sites, in the structure's order.", "The formation energy is relative to bcc K, Mn's fitted energy, W's fitted energy and O₂'s fitted energy.", "Our list of phases has no other structure of this formula, so none was compared.", "Its gap is called direct or indirect in the zone of the magnetic cell, which is twice as large as the crystal's primitive cell and folds its bands.", "The formation energy isn't corrected for spin–orbit coupling.", "In our tests on oxides, the gap in r²SCAN with a U missed measured ones by 0.5 eV on average, and was about as often too wide as too narrow.", "r²SCAN+U can choose the wrong magnetic order, or give one to a crystal that really has none."], "caution": "Some of these results are doubtful; see the notes after them.", "structure": {"cell": {"a": 10.054, "b": 5.638, "c": 7.039, "beta": 93.36}, "sites": [["K", "2a", 0, 0, 0], ["Mn", "2c", 0, 0, 0.5], ["W", "4i", 0.3387, 0, 0.2519], ["O", "4i", 0.1757, 0, 0.3313], ["O", "4i", 0.3295, 0, 1.0042], ["O", "8j", 0.0723, 0.2367, 0.6699]], "relaxed_in": "r²SCAN+U (U = 1.7 eV on Mn and 3 eV on W)", "before_relaxation": {"source": "a calculated one from the Open Quantum Materials Database", "space_group": "C2/m", "cell": {"a": 9.968, "b": 5.653, "c": 6.848, "beta": 92.18}, "sites": [["K", "2a", 0, 0, 0], ["Mn", "2c", 0, 0, 0.5], ["W", "4i", 0.3386, 0, 0.242], ["O", "4i", 0.1709, 0, 0.3212], ["O", "4i", 0.3354, 0, 0.9845], ["O", "8j", 0.0744, 0.2363, 0.6728]]}}, "values": {"formation_energy_eV_per_atom": -2.171, "energy_above_hull_meV_per_atom": 59, "band_gap_eV": 1.93, "gap_is_direct": true, "least_direct_gap_eV": 1.93, "density_g_per_cm3": 4.92, "volume_Å3_per_atom": 16.6, "magnetic_order": "antiferromagnetic", "kind_of_order_is_decided_in_this_method": true, "net_moment_μB_per_formula_unit": 0.0, "band_gap_with_spin_orbit_eV": 1.92, "dimensions_of_bonding": 3, "is_polar": false, "nearest_neighbours_Å": {"W–O": 1.74, "Mn–O": 1.91, "K–O": 2.81}, "neighbours": {"K": "12 O (6 at 2.81 to 2.84 and 6 at 3.30 to 3.31 Å)", "Mn": "6 O (4 at 1.91 and 2 at 2.19 Å) [MnO₆ octahedron, uneven bonds]", "W": "4 O (1 at 1.74, 1 at 1.76 and 2 at 1.80 Å) [WO₄ tetrahedron]", "O1": "1 W at 1.76 Å, 1 Mn at 2.19 Å (W–O–Mn 166°) and 1 K at 2.84 Å", "O2": "1 W at 1.74 Å and 3 K (2 at 3.30 and 1 at 3.31 Å)", "O3": "1 W at 1.80 Å, 1 Mn at 1.91 Å (W–O–Mn 159°) and 1 K at 2.81 Å"}, "shortest_distances_of_other_pairs_Å": {"K–Mn": 3.52, "Mn–W": 3.65, "K–W": 3.75}, "lowest_mixture_of_other_formulas": [{"formula": "K2W4O13", "space_group": "P1", "share_of_atoms": 0.504, "formation_energy_eV_per_atom": -2.277, "structure_is_from": "the Materials Project"}, {"formula": "MnWO4", "space_group": "P2/c", "share_of_atoms": 0.227, "formation_energy_eV_per_atom": -2.255, "structure_is_from": "the Materials Project"}, {"formula": "KMn6O12", "space_group": "C2/m", "share_of_atoms": 0.144, "formation_energy_eV_per_atom": -1.947, "structure_is_from": "the Materials Project"}, {"formula": "K2W2O7", "space_group": "P2_1/c", "share_of_atoms": 0.125, "formation_energy_eV_per_atom": -2.32, "structure_is_from": "the Materials Project"}], "energy_above_that_mixture_meV_per_atom": 59}, "notes_on_the_results": {"notes": ["DFT reaches this structure both by itself and after a learned potential has taken the relaxation's first steps. No distortion of lower symmetry was looked for, except any that an order of spins or orbitals brings, so the crystal may be unstable against one.", "Through its 6 O, Mn shares corners with 6 W. Through its 4 O, W shares corners with 3 Mn. That count leaves out K.", "Occupations of the d shells' natural orbitals, out of 1 for each spin, with U = 1.7 eV on Mn and 3 eV on W: Mn, majority 0.99 × 3, 0.98, 0.39 and minority 0.24, 0.13, 0.09, 0.07, 0.06; W, 0.39, 0.38 × 2, 0.36, 0.35 in both spins.", "The electrons with a U may settle in several states, and this is the lowest that a search found in this cell."]}, "run_times": {"relaxation_and_ground_state": ["The learned potential PET-OMat, first guess at the structure, which DFT may not use (12 atoms): 13 s on 4 vCPUs (AMD EPYC).", "r²SCAN+U single point, 11 runs (spin-polarised): from 13 s (12 atoms, 48 k-points, light settings) to 26 s (24 atoms, 24 k-points, light settings) on 4 vCPUs (Intel Xeon), summing to 3.2 min.", "r²SCAN+U single point, 7 runs (spin-polarised): from 8 s (24 atoms, 16 k-points, light settings) to 49 s (24 atoms, 128 k-points) on 16 vCPUs (Intel Xeon), summing to 2.6 min.", "r²SCAN+U search for the lowest filling of the orbitals, 3 runs (spin-polarised, light settings): from 15 s to 80 s (both of those: 12 atoms, 18 k-points) on 4 vCPUs (Intel Xeon), summing to 1.9 min.", "r²SCAN+U relaxation, 2 runs (12 atoms, spin-polarised, 8 steps): 19 s (36 k-points) and 24 s (48 k-points) on 16 vCPUs (Intel Xeon).", "r²SCAN+U single point with band energies, 3 runs (24 atoms, spin-polarised): from 9 s (18 k-points, bands at 14 k-points) to 1.9 min (128 k-points, bands at 53 k-points) on 16 vCPUs, summing to 3.4 min.", "r²SCAN+U+SOC single point with band energies (24 atoms, 18 k-points, bands at 14 k-points): 51 s on 16 vCPUs (Intel Xeon).", "Together these used 2.4 vCPU-hours."]}}